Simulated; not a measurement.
{"formula": "YCrF5", "space_group": "P2_1/c", "property": "magnetic ground state among collinear orders", "method": {"name": "r²SCAN+U (U = 1 eV on Cr)", "program": "dft", "known_error": "On oxides and halides with a U in our tests, it told rightly whether a magnet has a net moment or is an antiferromagnet in 158 of 184, missed measured ordered moments by 0.3 μB on average, and gave an order to 10 of 11 that really have none. Its competing phases and elements may have used any of our builds. Put on one zero, their energies agreed within 0.13 meV per atom in nine of ten, but about one magnetic run in fifty ended in another state."}, "notes": ["The moments are spins alone, and a site's is that within a sphere whose radius is about 0.4 of its atom's shortest bond.", "In our tests on five chlorides and bromides, the gap in r²SCAN with a U was up to 1.5 eV too narrow. We have tested no fluoride, whose gap may be several eV too narrow."], "caution": "Some of these results are doubtful; see the notes after them.", "values": {"magnetic_order": "ferromagnetic", "kind_of_order_is_decided_in_this_method": false, "net_moment_μB_per_formula_unit": 4.0, "magnetisation_T": 0.39, "site_moments_μB": {"Cr": 3.05}, "list_of_orders": [{"order": "spins opposed in none of the Cr–Cr pairs at 3.50 Å, none at 4.97 Å, all at 5.22 Å and all at 5.67 Å", "energy_meV_per_magnetic_atom": 0.0}, {"order": "parallel spins", "energy_meV_per_magnetic_atom": 0}, {"order": "spins opposed in none of the Cr–Cr pairs at 3.50 Å, none at 4.97 Å, all at 5.22 Å and none at 5.67 Å", "energy_meV_per_magnetic_atom": 0.1}, {"order": "spins opposed in none of the Cr–Cr pairs at 3.50 Å, none at 4.97 Å, none at 5.22 Å and all at 5.67 Å", "energy_meV_per_magnetic_atom": 0.1}, {"order": "spins opposed in all of the Cr–Cr pairs at 3.50 Å, none at 4.97 Å, half at 5.22 Å and all at 5.67 Å", "energy_meV_per_magnetic_atom": 2.3}]}, "structure": {"cell": {"a": 5.675, "b": 10.336, "c": 8.46, "beta": 105.04}, "sites": [["Y", "4e", 0.0722, 0.2406, 0.3591], ["Cr", "4e", 0.4948, 0.5043, 0.7056], ["F", "4e", 0.1072, 0.2023, 0.6166], ["F", "4e", 0.2079, 0.6001, 0.2343], ["F", "4e", 0.2072, 0.6159, 0.6515], ["F", "4e", 0.35, 0.0989, 0.3503], ["F", "4e", 0.3565, 0.1096, 0.9416]], "relaxed_in": "r²SCAN+U (U = 1 eV on Cr)", "starting_structure": "a calculated one from the Alexandria database"}, "ground_state": {"method": "r²SCAN+U", "program": "dft", "energy_above_hull_meV_per_atom": 94}, "notes_on_the_results": {"notes": ["By their coarse meshes of k-points, the list's energies can be several meV off.", "The lowest calculated mixture of competing phases rests on the fitted energy of Cr, with which that metal's compounds are usually off by 0.1 eV for each of its atoms, and seldom by over 0.3. Alloys and other metal-rich compounds of Cr are left out in r²SCAN+U, and one of them might lower the mixture.", "The magnetic order is undecided, since the lowest states are too close to rank with confidence. One of them has opposed spins and no net moment, and the values are for another.", "This is the lowest state found from 15 collinear starts. The list's distances and energies, per Cr, are from rougher runs with fewer k-points, on the structure relaxed from parallel spins. The gap depends on the order: in r²SCAN+U and on the same k-points, another state, with opposed spins and no net moment, has a gap that is 0.15 eV wider. The list leaves out further states, from +0.2 up.", "The electrons with a U may settle in several states, and this is the lowest that a search found in this cell."]}}